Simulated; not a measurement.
{"formula": "CaAgP", "space_group": "P-62m", "property": "point defect", "of": {"defect": "P vacancy", "site": ["P", "1a", 0, 0, 0]}, "method": {"name": "r²SCAN supercell at one k-point, searched from several starting structures in PBEsol, corrected for its size, and set against HSE06's band edges", "program": "VASP 6.6.1, with our DFT code for the band edges and the permittivity, and pydefect 0.10.1 for the correction", "known_error": "Seven anion vacancies' levels were 0.6 eV from measured ones on average; formation energies were 0.5 eV off for Schottky and Frenkel pairs, nearly all in halides, and a like calculation of neutral oxygen vacancies was 0.8 eV off; those tests had no host whose gap r²SCAN closes."}, "notes": ["Charges from +3 to −3 were calculated, in a supercell of 54 atoms whose images lie 10.9 Å apart. There, at one mean-value k-point, away from Γ, VASP relaxed 16 defect structures with PBEsol, and then, with r²SCAN, the best at each charge that the defect held. A relaxation stops, often at its first step in the second functional, once it is predicted to gain under 4 meV more in the first or 8 meV in the second, and that gain is counted. One that runs out of steps may have up to 50 meV left. The size correction (after Kumagai and Oba) uses a static permittivity of 18 to 25 by axis, from our DFT code's perturbation theory with r²SCAN. That functional gives this crystal next to no gap, so the permittivity is a rough one, from a coarse k-mesh that avoids the points of high symmetry. Of two sites it is on the one that is lowest at a charge of +3, by 0.68 eV in PBEsol. Its other charges were started only there, and on another site its levels may differ."], "caution": "Some of these results are doubtful; see the notes after them.", "values": {"host_band_gap_eV": 0.15, "stable_charges": [1, 0], "transition_levels": [{"charges": "+1/0", "above_valence_band_eV": 0.15, "below_conduction_band_eV": 0.01, "kind": "shallow donor"}], "formation_energy_with_fermi_level_at_valence_band_top_eV": {"+2": 2.05, "+1": 1.2, "0": 1.34}, "formation_energy_with_fermi_level_in_mid_gap_eV": 1.27, "growth_for_these_energies": {"favours_the_defect": "most", "chemical_potentials_from_elements_at_0_K_eV": {"P": -1.13}, "in_equilibrium_with": ["elemental Ag", "solid Ca₄P₃ (structure by analogy)"]}, "opposite_growth": {"chemical_potentials_from_elements_at_0_K_eV": {"P": -0.3}, "in_equilibrium_with": ["elemental Ag", "solid Ca₅P₈ from the Materials Project"], "adds_to_formation_energy_eV": 0.82}}, "structure": {"cell": {"a": 7.031, "c": 4.184}, "sites": [["Ca", "3f", 0.4119, 0, 0], ["Ag", "3g", 0.7482, 0, 0.5], ["P", "1a", 0, 0, 0], ["P", "2d", "1/3", "2/3", 0.5]], "relaxed_in": "r²SCAN", "starting_structure": "a measured one from the Crystallography Open Database"}, "ground_state": {"method": "r²SCAN", "program": "our DFT code", "energy_above_hull_meV_per_atom": 0, "magnetic_order": "none"}, "notes_on_the_results": {"notes": ["Aligned by the mean electrostatic potential, HSE06's valence-band top lies 0.21 eV below r²SCAN's, and its conduction-band bottom 0.06 eV below r²SCAN's, whose gap is 0.01 eV with the supercell's settings. Since its bands meet or nearly do, r²SCAN's edges needn't be the same states as HSE06's, so whatever rests on them is rough. Unless it is said below, a deep level stays put while those edges move, so its depth changes by that edge's shift.", "The level (+1/0) is shallow: no deeper state of its electron was found by a search that began in PBEsol, and a hydrogen-like model with a calculated band mass of 0.18 free-electron masses binds it by under 0.01 eV.", "At a charge of +1, its 6 nearest Ag (at first 2.74 Å away) move about 0.05 Å inwards, and its 3 nearest Ca (at first 2.90 Å away) move about 0.05 Å inwards.", "With the Fermi level at the valence-band top, the formation energy is 2.07 eV at a charge of −1, 2.73 eV at −2 and 3.65 eV at −3. By these runs those charges are never stable, and in a larger cell the defect may not keep them.", "At a charge of +2, where it isn't stable, the last carriers may be the band's own, which only so small a cell holds near the defect. With so narrow a gap in r²SCAN the bands are far from parabolic, so the band mass is rough, and so is a shallow level's depth.", "The remaining notes are on the crystal's structure and ground state.", "The ground state's bands, in r²SCAN, touch or overlap only slightly, and that functional can close a real gap."]}, "run_times": {"this_property": ["Our DFT code, r²SCAN single point (9 atoms, 96 k-points): 9 s on 4 vCPUs (AMD EPYC).", "Our DFT code, HSE06 single point with band energies, 3 runs (9 atoms, 112 k-points): from 54 s (bands at 1 k-point) to 71 s (bands at 3 k-points) on 16 vCPUs (AMD EPYC), summing to 3.1 min.", "Our DFT code, r²SCAN single point with band energies (9 atoms, 112 k-points, bands at 4 k-points): 10 s on 4 vCPUs (AMD EPYC).", "Our DFT code, r²SCAN DFPT permittivity and Born charges with their ground state (9 atoms, 54 k-points): 4.7 min on 4 vCPUs (AMD EPYC).", "Our DFT code, r²SCAN DFPT Γ-point phonons with their ground state (9 atoms, 54 k-points): 16 min on 4 vCPUs (AMD EPYC).", "pydefect, finite-size charge corrections, 21 runs: 2 to 3 s each on 4 vCPUs, summing to 55 s.", "Its runs, timed or not, include those on the perfect crystal, and any on an element, but not those behind its hull of competing phases."]}}